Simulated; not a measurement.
{"property": "adsorption energy", "adsorbate": "H2", "adsorbate_name": "hydrogen", "adsorbate_formula": "H2", "surface": "dried amorphous SiO₂, with strained, exposed Si and 1.4 free OH per nm²", "series": ["Adsorption of light diatomic gases on dried amorphous SiO₂, with strained, exposed Si and 1.4 free OH per nm², changing the molecule", "Adsorption of H2 on amorphous SiO₂, changing how the surface is ended"], "definition": "The energy of the slab with one adsorbate, less those of the relaxed clean slab and the free adsorbate, so that a negative one means binding. It has no zero-point, thermal or spin–orbit term.", "method": "Plane-wave PAW DFT, with a dipole correction and Gaussian smearing of 0.01 eV, extrapolated to none. r²SCAN+rVV10 relaxed the slabs at a cutoff of 570 eV with the Γ point. rev-vdW-DF2, RPBE-D3, HSE06-D3 and ωB97M-V are self-consistent single points on those structures, at 510 eV (570 for ωB97M-V). D3 is the dftd3 library's, with zero damping for RPBE and Becke–Johnson damping for HSE06. The free adsorbate is in a box, at Γ. The DFT code's cutoffs are the middle of a smooth edge, and its single points have its search for lower electronic states. The slab's runs have no spin, and that with the adsorbate was tested for a magnetic state.", "slab": "The slab was cut from a glass that the learned potential PET-MAD-S 1.6 quenched from the melt, and that r²SCAN+rVV10 relaxed to zero stress. Its lower part is held, and the cut bonds there are capped with H or OH. That potential chose which silanols to condense, and annealed the top, and r²SCAN+rVV10 then chose among several forms. Its cell has 58 O, 29 Si and 8 H, and one adsorbate on one side, which is 0.69 per nm².", "search": "The learned potential PET-MAD with D3 proposed poses from 80 starts and 24 further moves. DFT took a few steps in 10 trials, and went on to relax 4. The search was for the whole molecule, and didn't look for its reactions, whose products may lie much lower. Starts were put in contact, so a barrier may lie between the gas and a structure here.", "known_errors": "Against 14 measured energies of small molecules on hydroxylated silica, r²SCAN+rVV10 failed our check. It missed them by 0.51 eV on average (95% of their mean), mostly binding too strongly, and changes between like cases by 0.30 eV (326%). The other methods' errors in the energies were 83% in rev-vdW-DF2, 78% in RPBE-D3, 101% in HSE06-D3 and 93% in ωB97M-V. All but one of those cases set a powder against the best site of a small patch of glass, which has deep hollows and strained Si. They leave out additions across a Si–O bond, by a rule made after the first results. On quartz, the one crystal, r²SCAN+rVV10's error was 5%. In 76 adsorptions of molecules on silicon and, less often, its oxide and nitride, mostly weak ones, the mean differences from our values corrected to CCSD(T) were 8% (0.05 eV) for r²SCAN+rVV10, 10% for rev-vdW-DF2, 12% for ωB97M-V, 15% for RPBE-D3 and 17% for HSE06-D3. In 70 random cases, two searches that were at least as thorough as this one differed by over 0.05 eV in five (by up to 1.2 eV, or about 50%), and in a sixth only one of them found a minimum with the molecule whole. So a lower structure is missed in a few per cent or more. In 25 cases, 1.3 to 2 times the area moved the energy by 0.02 eV on average (1%), and 0.19 at most. In 27 cases on nine crystalline faces, a slab half as thick again moved it by 0.01 eV on average (1%) and 0.08 at most, but on rutile TiO₂(110) the thickness moved it by up to 0.3 eV (12%). ", "notes": ["This is one patch of 1.5 nm² of one glass, whose sites differ from each other and from other patches'. It has strained small rings, and hollows about 5 Å deep. Its two silanols are a vicinal pair, with no hydrogen bond. One top Si is strongly flattened, and may be unusually reactive.", "The energies here count from a higher, metastable form."], "adsorption_energy_eV": {"r²SCAN+rVV10": -0.1, "rev-vdW-DF2": -0.08, "RPBE-D3": -0.1, "HSE06-D3": -0.11, "ωB97M-V": -0.12}, "agreement": "The 5 functionals agree on the sign. They span 0.04 eV, or 40% of r²SCAN+rVV10's value.", "in_r²SCAN+rVV10": {"geometry": {"about": "A bond here is a distance within 0.4 Å of the sum of two covalent radii, or 0.3 Å with H.", "binding": "No atom of it is within bonding distance of the surface, and it has no ordinary hydrogen bond.", "pair_that_comes_nearest_to_a_bond_ang": {"adsorbate H to surface H": 2.12}, "height_of_its_lowest_H_over_the_outermost_O_ang": -1.11, "its_most_changed_bonds_free_and_adsorbed_ang": {"H–H": [[0.741, 0.746]]}, "largest_move_in_the_slab_but_for_H_ang": {"O": 0.02}, "shortest_distance_to_its_periodic_images_ang": 11.57}, "parts_of_the_energy_eV": {"straining_the_slab": 0.0, "straining_the_adsorbate": 0.0, "joining_the_two_in_those_shapes": -0.1}, "rVV10's_term_within_the_whole_eV": -0.06, "bader_charges_e": {"net_on_the_adsorbate's_atoms": 0.01}, "dipole_of_the_free_adsorbate_debye": 0.0, "shift_of_the_vacuum_level_on_adsorption_eV": 0.0, "vibrations": {"about": "Harmonic and unscaled. The slab is fixed. Modes against the surface are rough, and those under 100 cm⁻¹ aren't listed.", "free_per_cm": [4434], "adsorbed_per_cm": [4356, 423, 361, 287, 165, 128], "change_of_zero_point_energy_on_adsorption_eV": 0.08}, "structure": {"about": "In Å, from the slab's nearest atom, with z along the outward normal.", "cell_ang": [[12.048, 0.0, 0.0], [-0.184, 12.041, 0.0], [0.0, 0.0, 27.0]], "adsorbate": ["H 1.67 1.21 -0.50", "H 1.22 1.69 -0.85"], "nearest_atoms_of_the_slab": ["H 0.00 0.00 0.00", "O 0.42 4.15 -1.16", "O 2.52 -1.42 -0.37", "O 2.99 3.78 -1.35", "O 0.69 2.78 -3.39", "O -0.05 -0.95 0.12", "O 1.75 0.44 -3.70", "Si 0.98 -1.87 -0.71", "O -0.81 0.32 -2.96", "O 4.86 0.22 -0.12", "Si 1.88 5.01 -1.27", "Si 1.85 1.97 -4.21", "Si 4.13 -1.21 -0.53", "O 0.80 -1.66 -2.34", "Si 0.47 -0.55 -3.47", "Si 4.07 3.20 -2.47", "O 3.26 2.61 -3.76", "O 5.00 2.00 -1.91", "Si -1.20 4.56 -1.20"]}}, "orbital_levels_from_the_vacuum_eV": {"about": "A thin slab's edges differ from a thick crystal's, and may be those of either face. An empty level within 1.2 eV of the vacuum is left out.", "r²SCAN+rVV10": {"clean_slab_over_the_whole_zone": {"highest_filled": -8.0, "lowest_empty": -2.19}, "free_adsorbate": {"highest_filled": -10.78}, "with_the_adsorbate_on_the_mesh": {"highest_filled": -8.01, "lowest_empty": -2.13, "shares_of_those_on_the_adsorbate": [0.0, 0.01]}}, "HSE06": {"clean_slab_over_the_whole_zone": {"highest_filled": -8.93, "lowest_empty": -2.01}, "free_adsorbate": {"highest_filled": -11.59}, "with_the_adsorbate_on_the_mesh": {"highest_filled": -8.94, "lowest_empty": -1.94, "shares_of_those_on_the_adsorbate": [0.0, 0.01]}}}, "runs_below": "They are those on the slab with its adsorbate, and any that ran out of memory. The references' had like inputs, and are left out with their warnings. The first steps were stopped after six on purpose, which the DFT code can call a failure.", "run_times": ["search for poses with the learned potential PET-MAD-S 1.6.0 and D3 (97 atoms): 501 s on 16 vCPUs (Intel Xeon).", "r²SCAN+rVV10 first steps from several poses in the DFT code, 3 runs (97 atoms): 79 to 461 s each on 8 vCPUs (AMD EPYC, Intel Xeon).", "r²SCAN+rVV10 relaxation, 3 runs (97 atoms): 34 to 98 s each on 8 vCPUs (AMD EPYC, Intel Xeon).", "r²SCAN+rVV10 forces at displaced structures, for vibrations, in the DFT code (97 atoms): 625 s on 8 vCPUs (Intel Xeon).", "r²SCAN+rVV10 single point, 2 runs (97 atoms): 72 to 191 s each on 8 vCPUs (AMD EPYC, Intel Xeon).", "rev-vdW-DF2 and RPBE single points (97 atoms): 22 s on 8 vCPUs (AMD EPYC).", "HSE06 single point (97 atoms): 249 s on 8 vCPUs (AMD EPYC).", "ωB97M-V single point (97 atoms): 390 s on 8 vCPUs (AMD EPYC)."]}